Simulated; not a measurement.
{"formula": "Cu7Ag", "space_group": "C2/m", "property": "relaxed structure and formation energy", "method": {"name": "r²SCAN", "program": "dft", "known_error": "On alloys and other crystals with few anions or none in our tests, it missed measured formation enthalpies by 0.05 eV per atom and volumes by 1.5% on average. Its competing phases and elements may have used any of our builds. Put on one zero, their energies agreed within 0.13 meV per atom in nine of ten, but about one magnetic run in fifty ended in another state."}, "notes": ["A learned potential took the relaxation's first steps, and DFT finished it. No distortion of lower symmetry was looked for, except any that an order of spins or orbitals brings, so the crystal may be unstable against one.", "The hull is built from a list of measured and predicted phases of these elements, in the same method. Most of those were relaxed by a learned potential and then loosely by DFT, which in a few left the potential's cell as it was.", "In our tests the cohesive energies of 22 transition metals missed by 0.4 eV per atom on average, and a compound carries its elements' errors in proportion.", "The states at the Fermi level are averaged over about 0.1 eV.", "A label such as Cu1 counts that element's sites, in the structure's order.", "The formation energy is relative to fcc Cu and fcc Ag."], "structure": {"cell": {"a": 16.86, "b": 2.611, "c": 4.459, "beta": 94.26}, "sites": [["Cu", "2a", 0, 0, 0], ["Cu", "4i", 0.1316, 0, 0.3739], ["Cu", "4i", 0.2485, 0, 0.7521], ["Cu", "4i", 0.3725, 0, 0.1156], ["Ag", "2d", 0, 0.5, 0.5]], "relaxed_in": "r²SCAN", "before_relaxation": {"source": "a calculated one from the Open Quantum Materials Database", "space_group": "C2/m", "cell": {"a": 17.049, "b": 2.618, "c": 4.534, "beta": 94.95}, "sites": [["Cu", "2a", 0, 0, 0], ["Cu", "4i", 0.1313, 0, 0.3722], ["Cu", "4i", 0.2486, 0, 0.7517], ["Cu", "4i", 0.3722, 0, 0.1178], ["Ag", "2d", 0, 0.5, 0.5]]}}, "values": {"formation_energy_eV_per_atom": 0.066, "energy_above_hull_meV_per_atom": 66, "cohesive_energy_eV_per_atom": 3.7, "band_gap_eV": 0.0, "states_at_fermi_level_per_eV_per_atom": 0.3, "unenhanced_sommerfeld_coefficient_mJ_per_K2_per_mol_of_atoms": 0.7, "density_g_per_cm3": 9.38, "volume_Å3_per_atom": 12.23, "magnetic_order": "none", "dimensions_of_bonding": 3, "is_polar": false, "nearest_neighbours_Å": {"Cu–Cu": 2.5, "Cu–Ag": 2.58}, "neighbours": {"Cu1": "4 Ag at 2.58 Å and 8 Cu (4 at 2.60, 2 at 2.61 and 2 at 2.67 Å) [cuboctahedron]", "Cu2": "10 Cu at 2.50 to 2.67 Å and 2 Ag at 2.67 Å [cuboctahedron]", "Cu3": "12 Cu at 2.50 to 2.61 Å [cuboctahedron]", "Cu4": "11 Cu at 2.53 to 2.63 Å and 1 Ag at 2.65 Å [cuboctahedron]", "Ag": "10 Cu (4 at 2.58, 2 at 2.65 and 4 at 2.67 Å) and 2 Ag at 2.61 Å [cuboctahedron]"}, "lowest_mixture_of_other_formulas": [{"formula": "Cu", "share_of_atoms": 0.875}, {"formula": "Ag", "share_of_atoms": 0.125}], "energy_above_that_mixture_meV_per_atom": 66}, "notes_on_the_results": {"notes": ["Another structure of this formula, one from OQMD in space group Pmmm, lies 16 meV per atom below the crystal. That structure has a formation energy of 0.051 eV per atom and 12.2 Å³ per atom, and is listed with 8 atoms in its primitive cell. On its own mesh of k-points, that structure's gap is zero in r²SCAN.", "No lower state came from starting with parallel spins."]}, "run_times": {"relaxation_and_ground_state": ["The learned potential PET-MAD, first guess at the structure, which DFT may not use (8 atoms): 14 s on 4 vCPUs (AMD EPYC).", "r²SCAN single point, 4 runs (8 atoms): from 14 s (100 k-points, spin-polarised) to 27 s (320 k-points, spin-polarised, light settings) on 4 vCPUs (AMD EPYC), summing to 75 s.", "r²SCAN single point (8 atoms, 960 k-points): 11 s on 16 vCPUs (AMD EPYC).", "r²SCAN relaxation, 2 runs (8 atoms): 15 s (392 k-points, 7 steps) and 26 s (960 k-points, 6 steps) on 16 vCPUs.", "r²SCAN single point with band energies (8 atoms, 512 k-points, bands at 594 k-points): 11 s on 16 vCPUs (AMD EPYC).", "Together these used 23 vCPU-minutes."]}}